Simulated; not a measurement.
{"material": "amorphous Si₃N₄", "defect": "Pd in place of Si", "method": "These results are calculated by density functional theory, in the hybrid HSE06 unless a key names another functional. The film is modelled by 6 periodic cells, with no surface, which were chosen from 32 for a low energy, a wide gap and few dangling bonds. First learned NEP potentials quenched them from the melt at about 20 K/ps and a chosen density, with springs against gas molecules, and the learned PET-MAD-S 1.6 annealed those. r²SCAN then aged each by keeping whichever of over 100 local disturbances lowered it, and r²SCAN+rVV10 relaxed it to zero stress. Plain r²SCAN then relaxed its atoms once more. Each site is a random Si atom of a cell. The film only relaxes about the defect, and isn't melted or annealed with it, so an impurity that was there during growth may be bonded otherwise. Our plane-wave PAW DFT code relaxed each charge at fixed volume and spin, first in r²SCAN (500 eV) from distorted starts and from the neighbouring charges' structures, and then in HSE06 (450 eV) from the best of those, at Γ. Spin–orbit coupling and zero-point motion are left out. Charged cells have Kumagai and Oba's correction, and vertical levels that of Gake et al., both in our own code, with the film's dielectric constants from perturbation theory in r²SCAN, at Γ in one to three of its cells.", "known_error": "In our tests, mostly on vacancies, H and main-group guests in oxides and nitrides, a site's thermodynamic level in HSE06 moved by 0.05 eV in VASP at the same structures (root mean square), by 0.2 in a cell four times as large, and by 0.2 with 60% more starts, which moved a mean of six sites by 0.1. Most hardly moved, and a few by 1 eV or more. Those starts moved HSE06's vertical levels by 0.4 eV, and formation energies in both HSE06 and r²SCAN by 0.2, apart from two sites in Si₃N₄. Where we compared them, HSE06's gaps of such cells lay from about 1.5 eV under measured ones (SiO₂ and AlN) to about 1 over (Nb₂O₅), so whether a level near an edge is in a real film's gap isn't settled.", "check_against_measurements": "We found no measured level of an identified defect in an amorphous nitride. In HSE06, eleven vertical levels in amorphous oxides were 0.9 eV from measured absorption, photoemission and detrapping energies (root mean square), which misses our bar of 0.6, though an absorption also has the attraction that these leave out. The error in a change was 1.2 eV, against 2.1 for predicting none. HSE06's thermodynamic levels in two silicate glasses failed against redox potentials in melts: under 80% of pairs were in order, and changes were worse than predicting none. A melt compensates each charge and these cells don't, and the errors follow the defect's charge, by about 1 eV for each unit.", "warnings": [], "definitions": "A level is the Fermi level at which two relaxed charges are equal in energy, whatever barrier lies between them. A vertical level keeps the atoms of its first charge, and has no attraction between electron and hole. Each method's edges are its own highest filled and lowest empty levels of the same cell with nothing added. They can be tail states, and they and the film's own traps can lie on the miscoordinated atoms that a fast quench leaves. U is the level at which a charge gains an electron less that at which it loses one. It is given only at sites where every carrier is on or beside the defect, and the spin on the Pd changes in both steps with no bond between anions made or broken, so its mean needn't be the difference of the mean levels. A carrier counts as spread if under about half of it lies in a sphere of 15 atoms' volume. So small a cell can't hold a shallow, hydrogen-like state. A state with no unpaired electron is spin-restricted. Each method has its own state of each charge, which is the lowest that it found, except that one with a spread carrier has to be 0.7 eV lower to count, and one with a carrier trapped elsewhere 0.5 eV. Charges that weren't tried can be lower, as the film itself can trap further carriers. A bond is any contact within 0.45 Å of the covalent radii's sum that no third atom bridges at over 80°. Formation energies have the Fermi level at the method's own valence edge, and exchange atoms with fcc Pd and Si. They leave out what the glass itself gained, where undoing the defect shows a gain. If the Pd held all the change, its formal valence would be the charge plus 4. An atom's spin or share is that in its Voronoi cell.", "charges_tried": ["+1", "0", "−1", "−2", "−3"], "charges_left_out_as_too_large_for_the_cell": ["−4"], "site": "2 of 6", "place_angstrom": [0.37, 1.46, 0.15], "bonds_of_the_Si_that_was_there_in_r2scan": "N at 1.72, N at 1.73, N at 1.73, N at 1.88 Å", "the_host_cells_atoms_by_number_of_bonds_in_r2scan": {"N": {"2": 1, "3": 60, "4": 3}, "Si": {"4": 46, "5": 2}}, "structure_before_relaxing_made_from_the_r2scan_host": {"lattice_angstrom": [[10.619, -0.158, -0.106], [-0.158, 10.69, -0.141], [-0.106, -0.141, 10.479]], "positions_angstrom": {"N1": [0.55, 4.46, 7.62], "N2": [4.6, 6.64, 1.6], "N3": [0.06, 0.04, 9.48], "N4": [8.17, 7.61, 5.54], "N5": [5.01, 1.41, 7.91], "N6": [9.99, 6.92, 7.73], "N7": [3.79, 0.19, 2.84], "N8": [1.54, 6.43, 2.78], "N9": [5.34, 2.45, 2.53], "N10": [9.63, 4.79, 9.61], "N11": [8.57, 9.39, 0.23], "N12": [2.85, 2.61, 3.83], "N13": [8.96, 4.4, 1.33], "N14": [6.06, 8.9, 1.23], "N15": [9.39, 5.34, 3.94], "N16": [0.97, 1.73, 7.36], "N17": [8.9, 1.53, 7.37], "N18": [7.3, 2.91, 9.3], "N19": [1.65, 4.62, 5.12], "N20": [2.07, 8.1, 8.61], "N21": [0.48, 9.07, 1.73], "N22": [0.34, 3.34, 2.8], "N23": [2.88, 5.61, 7.9], "N24": [4.03, 3.67, 6.18], "N25": [1.42, 6.94, 6.08], "N26": [4.28, 9.87, 5.14], "N27": [3.47, 9.45, 0.34], "N28": [5.15, 1.53, 4.97], "N29": [1.36, 10.52, 4.1], "N30": [-0.05, 8.21, 4.43], "N31": [8.09, 2.64, 3.16], "N32": [10.11, 2.69, 4.92], "N33": [9.4, 1.93, 0.3], "N34": [3.03, 3.09, 8.62], "N35": [6.72, 2.96, 6.47], "N36": [8.3, 8.12, 2.8], "N37": [1.63, 1.11, 1.49], "N38": [6.93, 7.29, 7.66], "N39": [3.98, 5.3, 3.74], "N40": [2.85, 8.22, 4.15], "N41": [4.43, 7.19, 9.51], "N42": [4.89, 9.41, 8.45], "N43": [5.58, 4.73, 8.1], "N44": [5.77, 7.71, 4.06], "N45": [2.2, 6.57, 0.4], "N46": [4.1, 1.62, 0.25], "N47": [9.72, 0.06, 5.54], "N48": [6.36, 5.55, 5.37], "N49": [7.35, 0.08, 9.34], "N50": [6.81, -0.2, 6.52], "N51": [6.74, 5.3, 2.7], "N52": [0.83, 9.57, 6.78], "N53": [9.88, 0.44, 2.74], "N54": [7.0, 0.95, 1.13], "N55": [2.98, 3.95, 1.55], "N56": [4.83, 7.48, 6.45], "N57": [7.17, 5.92, -0.07], "N58": [9.87, 6.99, 0.83], "N59": [8.34, 4.55, 7.32], "N60": [5.41, 4.22, 0.36], "N61": [8.78, 9.35, 7.65], "N62": [2.68, 0.18, 8.81], "N63": [6.59, 10.54, 3.47], "N64": [0.72, 2.88, 10.04], "Si65": [0.19, 9.79, 5.16], "Si66": [4.62, 8.1, 0.63], "Si67": [0.58, 10.62, 2.52], "Si68": [3.36, 0.32, 1.18], "Si69": [1.91, 2.86, 2.38], "Si70": [5.16, 2.37, 6.41], "Si71": [6.01, 0.01, 8.06], "Si72": [3.22, 4.07, 4.69], "Si73": [8.54, 7.73, 7.23], "Si74": [5.89, 0.03, 5.09], "Si75": [6.84, 1.52, 2.72], "Si76": [4.31, 8.19, 5.04], "Si77": [7.69, 1.59, 10.31], "Si78": [8.51, -0.06, 6.72], "Si79": [5.98, 5.63, 1.19], "Si80": [5.6, 5.83, 3.87], "Si81": [3.21, 9.35, 9.07], "Si82": [0.13, 4.29, 4.31], "Si83": [1.45, 7.29, 4.33], "Si84": [6.7, 8.83, 2.92], "Si85": [3.69, 1.57, 9.02], "Si86": [9.71, 1.98, 3.33], "Si87": [8.93, 9.93, 9.21], "Si88": [9.95, 3.58, 0.15], "Si89": [8.23, 4.39, 2.87], "Si90": [1.65, 5.39, 6.66], "Si91": [4.47, 3.08, 1.15], "Si92": [3.94, 4.32, 7.79], "Si93": [1.3, 3.11, 8.44], "Si94": [10.22, 1.64, 6.21], "Si95": [6.99, 10.07, 0.37], "Si96": [4.25, 1.71, 3.57], "Si97": [9.39, 8.5, 1.46], "Si98": [3.05, 5.73, 2.02], "Si99": [9.09, 7.19, 4.14], "Si100": [6.51, 7.19, 5.89], "Si101": [1.14, 0.17, 8.07], "Si102": [8.85, 5.76, 0.32], "Si103": [7.93, 2.86, 7.65], "Si104": [2.77, 6.66, 9.3], "Si105": [0.94, 7.31, 1.36], "Si106": [5.31, 7.75, 8.09], "Si107": [6.71, 4.64, 6.7], "Si108": [2.96, 9.94, 4.0], "Si109": [6.38, 4.36, 9.57], "Si110": [0.9, 7.96, 7.35], "Si111": [9.78, 5.19, 8.0], "Pd112": [0.37, 1.46, 0.15]}}, "gap_in_hse06_ev": 4.48, "gap_in_r2scan_ev": 3.59, "levels": [{"charges": "+1/0", "above_valence_edge_in_hse06_ev": 0.68, "below_conduction_edge_in_hse06_ev": 3.8, "above_valence_edge_in_r2scan_ev": -0.23, "notes_on_hse06": ["Here a carrier lies mainly on the film's atoms beyond the defect's first neighbours at charge +1, in a trap that the film has anyway or that the defect made."]}, {"charges": "0/−1", "above_valence_edge_in_hse06_ev": 0.95, "below_conduction_edge_in_hse06_ev": 3.53, "above_valence_edge_in_r2scan_ev": 0.54}, {"charges": "−1/−2", "above_valence_edge_in_hse06_ev": 2.17, "below_conduction_edge_in_hse06_ev": 2.31, "above_valence_edge_in_r2scan_ev": 1.69}, {"charges": "−2/−3", "above_valence_edge_in_hse06_ev": 3.97, "below_conduction_edge_in_hse06_ev": 0.5, "above_valence_edge_in_r2scan_ev": 3.2}], "vertical_levels": [{"from_charge": "0", "to_charge": "−1", "above_valence_edge_in_hse06_ev": 1.6, "below_conduction_edge_in_hse06_ev": 2.87}, {"from_charge": "−1", "to_charge": "0", "above_valence_edge_in_hse06_ev": 0.35, "below_conduction_edge_in_hse06_ev": 4.13}, {"from_charge": "−1", "to_charge": "−2", "above_valence_edge_in_hse06_ev": 2.86, "below_conduction_edge_in_hse06_ev": 1.62}, {"from_charge": "−2", "to_charge": "−1", "above_valence_edge_in_hse06_ev": 1.47, "below_conduction_edge_in_hse06_ev": 3.01}, {"from_charge": "−2", "to_charge": "−3", "above_valence_edge_in_hse06_ev": 5.03, "below_conduction_edge_in_hse06_ev": -0.55, "notes_on_hse06": ["Here it lies within the conduction band."]}, {"from_charge": "−3", "to_charge": "−2", "above_valence_edge_in_hse06_ev": 2.28, "below_conduction_edge_in_hse06_ev": 2.2}], "u_by_charge_in_hse06_ev": {"−1": 1.22, "−2": 1.8}, "states_in_hse06": [{"charge": "+1", "unpaired_electrons": 1, "carriers": "some trapped elsewhere in the film", "lowest_of_the_charges_tried_at_fermi_levels": "below 0.68 eV", "formation_energy_in_r2scan_ev": 6.24, "correction_included_in_hse06_ev": 0.64, "bonds_of_the_added_Pd": "N at 1.94, N at 1.99, N at 2.10, N at 2.11 Å", "new_bonds_between_anions": ["N10–N64 at 1.35 Å"], "atoms_with_most_spin": [{"atom": "N64", "spin": 0.47, "from_the_added_atom_angstrom": 3.4, "bonds": "N at 1.35, Si at 1.82, Si at 1.96 Å"}, {"atom": "N10", "spin": 0.4, "from_the_added_atom_angstrom": 4.5, "bonds": "N at 1.35, Si at 1.75, Si at 1.81 Å"}], "trapped_pairs": [{"what": "two holes, in a new bond", "mainly_on": [{"atom": "N10", "from_the_added_atom_angstrom": 4.5, "bonds": "N at 1.35, Si at 1.75, Si at 1.81 Å"}, {"atom": "N64", "from_the_added_atom_angstrom": 3.4, "bonds": "N at 1.35, Si at 1.82, Si at 1.96 Å"}]}], "other_minima": [{"uncorrected_energy_over_this_in_hse06_ev": 0.88, "unpaired_electrons": 1, "carriers": "on or beside the defect"}, {"uncorrected_energy_over_this_in_hse06_ev": 1.18, "unpaired_electrons": 3}], "unpaired_electrons_tried_in_either_method": [1, 3, 5], "starts": {"HSE06": 7, "r²SCAN": 16}, "largest_force_ev_per_angstrom": 0.026, "relaxed_positions_of_atoms_that_moved_over_0.15_angstrom": {"N1": [0.46, 4.52, 7.42], "N3": [-0.05, 0.09, 9.37], "N7": [3.98, 0.13, 2.92], "N10": [9.88, 4.77, 9.52], "N16": [0.9, 1.84, 7.46], "N22": [0.34, 3.32, 2.61], "N32": [10.26, 2.73, 4.86], "N33": [9.24, 1.98, 0.17], "N34": [2.87, 3.13, 8.76], "N37": [1.94, 0.97, 1.73], "N53": [10.08, 0.54, 2.64], "N64": [0.12, 3.93, 9.95], "Si67": [0.77, 10.53, 2.58], "Si68": [3.5, 0.29, 1.26], "Si69": [2.0, 2.7, 2.37], "Si88": [10.07, 3.24, 0.88], "Si93": [1.15, 3.27, 8.43], "Si111": [9.74, 5.27, 7.85], "Pd112": [0.09, 0.96, 0.74]}}, {"charge": "0", "unpaired_electrons": 0, "carriers": "on or beside the defect", "lowest_of_the_charges_tried_at_fermi_levels": "above 0.68 eV and below 0.95 eV", "formation_energy_in_r2scan_ev": 6.02, "bonds_of_the_added_Pd": "N at 1.91, N at 2.01, N at 2.01, N at 2.06, N at 2.26 Å", "other_minima": [{"uncorrected_energy_over_this_in_hse06_ev": 0.12, "unpaired_electrons": 2}, {"uncorrected_energy_over_this_in_hse06_ev": 0.36, "unpaired_electrons": 0, "carriers": "some trapped elsewhere in the film"}, {"uncorrected_energy_over_this_in_hse06_ev": 0.72, "unpaired_electrons": 2, "carriers": "some trapped elsewhere in the film"}], "unpaired_electrons_tried_in_either_method": [0, 2, 4], "starts": {"HSE06": 4, "r²SCAN": 18}, "largest_force_ev_per_angstrom": 0.013, "relaxed_positions_of_atoms_that_moved_over_0.15_angstrom": {"N7": [3.92, 0.14, 2.89], "N18": [7.13, 2.92, 9.21], "N33": [9.17, 2.03, -0.1], "N37": [1.91, 1.05, 1.68], "N49": [7.2, 0.02, 9.32], "N53": [10.04, 0.54, 2.49], "Si67": [0.74, 10.59, 2.53], "Si77": [7.46, 1.58, 10.2], "Si88": [9.83, 3.59, -0.01], "Pd112": [0.2, 1.44, 0.61]}}, {"charge": "−1", "unpaired_electrons": 1, "carriers": "on or beside the defect", "lowest_of_the_charges_tried_at_fermi_levels": "above 0.95 eV and below 2.17 eV", "formation_energy_in_r2scan_ev": 6.56, "correction_included_in_hse06_ev": 0.06, "bonds_of_the_added_Pd": "N at 1.92, N at 2.04, N at 2.09, N at 2.14, N at 2.28 Å", "atoms_with_most_spin": [{"atom": "Pd112", "spin": 0.44}, {"atom": "N3", "spin": 0.25, "from_the_added_atom_angstrom": 2.1, "bonds": "Si at 1.65, Si at 1.71, Pd at 2.14 Å"}, {"atom": "N64", "spin": 0.16, "from_the_added_atom_angstrom": 2.1, "bonds": "Si at 1.70, Si at 1.72, Pd at 2.09 Å"}], "unpaired_electrons_tried_in_either_method": [1, 3], "starts": {"HSE06": 1, "r²SCAN": 14}, "largest_force_ev_per_angstrom": 0.01, "relaxed_positions_of_atoms_that_moved_over_0.15_angstrom": {"N7": [3.93, 0.14, 2.89], "N18": [7.11, 2.91, 9.2], "N33": [9.19, 2.05, -0.13], "N37": [1.91, 1.06, 1.71], "N49": [7.2, 0.02, 9.32], "N53": [10.02, 0.54, 2.54], "N64": [0.68, 3.04, 10.11], "Si77": [7.49, 1.58, 10.19], "Si88": [9.86, 3.6, -0.01], "Pd112": [0.2, 1.46, 0.65]}}, {"charge": "−2", "unpaired_electrons": 0, "carriers": "on or beside the defect", "lowest_of_the_charges_tried_at_fermi_levels": "above 2.17 eV and below 3.97 eV", "formation_energy_in_r2scan_ev": 8.24, "correction_included_in_hse06_ev": 0.55, "bonds_of_the_added_Pd": "N at 1.94, N at 2.03, N at 2.15, N at 2.30, N at 2.31 Å", "other_minima": [{"uncorrected_energy_over_this_in_hse06_ev": 0.99, "unpaired_electrons": 2}], "unpaired_electrons_tried_in_either_method": [0, 2], "starts": {"HSE06": 2, "r²SCAN": 17}, "largest_force_ev_per_angstrom": 0.038, "relaxed_positions_of_atoms_that_moved_over_0.15_angstrom": {"N3": [0.12, -0.23, 9.48], "N7": [3.93, 0.13, 2.89], "N10": [9.5, 4.86, 9.55], "N18": [7.09, 2.9, 9.2], "N33": [9.22, 2.05, -0.21], "N37": [1.92, 1.07, 1.72], "N49": [7.15, 0.03, 9.33], "N53": [10.01, 0.56, 2.58], "N64": [0.74, 3.15, 10.16], "Si77": [7.53, 1.57, 10.17], "Si88": [9.89, 3.59, 0.0], "Pd112": [0.23, 1.49, 0.68]}}, {"charge": "−3", "unpaired_electrons": 1, "carriers": "on or beside the defect", "lowest_of_the_charges_tried_at_fermi_levels": "above 3.97 eV", "formation_energy_in_r2scan_ev": 11.45, "correction_included_in_hse06_ev": 1.4, "bonds_of_the_added_Pd": "N at 1.99, N at 2.15, N at 2.24, N at 2.33, Si at 2.34 Å", "atoms_with_most_spin": [{"atom": "Pd112", "spin": 0.55}, {"atom": "N64", "spin": 0.14, "from_the_added_atom_angstrom": 2.2, "bonds": "Si at 1.67, Si at 1.70, Pd at 2.24 Å"}, {"atom": "N33", "spin": 0.12, "from_the_added_atom_angstrom": 2.0, "bonds": "Si at 1.63, Si at 1.66, Pd at 1.99 Å"}], "unpaired_electrons_tried_in_either_method": [1, 3], "starts": {"HSE06": 1, "r²SCAN": 15}, "largest_force_ev_per_angstrom": 0.023, "relaxed_positions_of_atoms_that_moved_over_0.15_angstrom": {"N3": [0.5, -0.82, 9.44], "N16": [0.87, 1.68, 7.52], "N18": [7.05, 2.91, 9.21], "N33": [9.17, 2.1, -0.06], "N37": [1.86, 1.09, 1.66], "N42": [4.79, 9.33, 8.34], "N49": [6.98, 0.09, 9.37], "N61": [8.69, 9.42, 7.8], "N64": [0.75, 3.14, 10.2], "Si77": [7.5, 1.57, 10.18], "Si87": [9.33, 9.78, 9.35], "Si93": [1.21, 3.1, 8.59], "Pd112": [0.22, 1.16, 0.01]}}]}